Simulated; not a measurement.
{"series": "Films of PdCd (space group P4/mmm) with diffuse faces", "what_changes": "the face and the current's direction", "about": "These values are gathered from the members' own records, and the series may have further members that aren't given here. A pair of members is compared in the methods that have both. The methods disagree on it if two put it in opposite orders, each by more than any stated margin, and it's otherwise too close to tell if one is within that margin. Signs are counted likewise. A percentage is null where the mean size is within the margin. Agreement between methods doesn't show that they're right.", "quantities": [{"quantity": "the resistivity at 10 nm and 295 K, in µΩ cm", "methods_and_checks": ["Plane-wave PAW DFT, on perfect crystals, each at its functional's own 0 K lattice. Each film or square line is a flawless single crystal at 295 K, with the bulk's bands, and with walls that are assumed to scatter every electron diffusely. Grain boundaries, liners, surface states and confinement are left out, so the narrowest widths only show that model's limit. It's solved in the relaxation-time approximation, in which each state takes the transport time of the nearest patch of the Fermi surface in the bulk's full Boltzmann solution for scattering by phonons. A mean is over 192 evenly spread orientations, as for long grains in series. This model passed its lab check on elemental metals' films. With diffuse faces the main method differed from 16 measured rises in resistivity of thin single-crystal films, of 6 elemental metals and nearly all from one laboratory, by 39% on average (12 too low), where our limit for passing is 50%, and gave about half of the one magnet's. It differed from 12 less certain values by a factor of 1.5 on average. An earlier study of this model missed a stricter limit on more films. Lines are unchecked. No compound has a firm check. The indices count a conventional cell whose a, b and c are 3.04, 3.04 and 3.67 Å."], "members": [{"member": "(001), with the current along [100]", "r²SCAN": 16.8, "PBEsol": 17.0, "RPBE": 17.9, "r²SCAN with spin–orbit coupling": 17.1}, {"member": "(001), with the current at right angles to [100]", "r²SCAN": 16.8, "PBEsol": 17.0, "RPBE": 17.9, "r²SCAN with spin–orbit coupling": 17.1}, {"member": "(100), with the current along [010]", "r²SCAN": 15.4, "PBEsol": 15.1, "RPBE": 16.6, "r²SCAN with spin–orbit coupling": 15.6}, {"member": "(100), with the current at right angles to [010]", "r²SCAN": 7.22, "PBEsol": 6.98, "RPBE": 7.79, "r²SCAN with spin–orbit coupling": 7.29}, {"member": "(110), with the current along [001]", "r²SCAN": 4.76, "PBEsol": 4.62, "RPBE": 5.23, "r²SCAN with spin–orbit coupling": 4.83}, {"member": "(110), with the current at right angles to [001]", "r²SCAN": 6.52, "PBEsol": 6.35, "RPBE": 7.23, "r²SCAN with spin–orbit coupling": 6.63}, {"member": "(101), with the current along [010]", "r²SCAN": 10.7, "PBEsol": 10.6, "RPBE": 11.8, "r²SCAN with spin–orbit coupling": 10.9}, {"member": "(101), with the current at right angles to [010]", "r²SCAN": 6.42, "PBEsol": 6.06, "RPBE": 7.09, "r²SCAN with spin–orbit coupling": 6.48}, {"member": "(111), with the current along [1-10]", "r²SCAN": 10.8, "PBEsol": 10.6, "RPBE": 11.7, "r²SCAN with spin–orbit coupling": 11.0}, {"member": "(111), with the current at right angles to [1-10]", "r²SCAN": 7.14, "PBEsol": 6.71, "RPBE": 7.77, "r²SCAN with spin–orbit coupling": 7.23}], "agreement": {"margin": 0.1, "all methods": {"on_each_member's_sign": {"agree": 10, "disagree": 0}, "on_each_pair's_order": {"agree": 41, "disagree": 0, "too_close_to_tell": 4}}, "PBEsol against r²SCAN": {"on_each_member's_sign": {"agree": 10, "disagree": 0}, "on_each_pair's_order": {"agree": 41, "disagree": 0, "too_close_to_tell": 4}, "mean_difference": -0.154, "mean_absolute_difference_as_percent_of_the_mean_size": 2.3, "mean_absolute_difference_in_changes_between_members_as_percent_of_their_mean_size": 4.6}, "RPBE against r²SCAN": {"on_each_member's_sign": {"agree": 10, "disagree": 0}, "on_each_pair's_order": {"agree": 41, "disagree": 0, "too_close_to_tell": 4}, "mean_difference": 0.845, "mean_absolute_difference_as_percent_of_the_mean_size": 8.2, "mean_absolute_difference_in_changes_between_members_as_percent_of_their_mean_size": 5.9}, "r²SCAN with spin–orbit coupling against r²SCAN": {"on_each_member's_sign": {"agree": 10, "disagree": 0}, "on_each_pair's_order": {"agree": 41, "disagree": 0, "too_close_to_tell": 4}, "mean_difference": 0.16, "mean_absolute_difference_as_percent_of_the_mean_size": 1.6, "mean_absolute_difference_in_changes_between_members_as_percent_of_their_mean_size": 2.0}}}]}